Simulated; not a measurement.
{"formula": "La6Ni6P17", "space_group": "I-43m", "property": "surface energy and work function", "of": {"face": "(2 1 1)", "terminations": ["2 P, with P at 0.41 Å beneath it as cut", "La, with 2 La at 0.54 Å beneath it as cut"]}, "method": {"name": "r²SCAN on a slab", "program": "dft", "known_error": "In our r²SCAN tests, work functions were 0.2 eV too low on average and up to 0.7 (37 faces of 16 crystals), and five elements' mean surface energies within 21% of measurement; compounds' are untested."}, "notes": ["The slab has no spin, so any moment that Ni would take up at the face is left out.", "The surface stress is rough: in our test on one face of a metal, it went from 0.8 to 1.9 N/m with the mesh and the thickness.", "The cut isn't flat, but goes round some atoms.", "The cut breaks 16.5 La–P (2.95 to 3.22 Å), 6.3 La–Ni (3.33 Å), 3.1 Ni–P (2.21 Å) and 2.4 P–P (2.23 Å) bonds per nm², for the two new faces together.", "The slab's two sides differ, so its energy and stress are their means, and any pair of numbers is in the order of the terminations.", "The slab is bare and stoichiometric. A learned potential (PET-OMat) chose its cut and starting positions, from which r²SCAN relaxed it, with its middle held. A reconstruction may have been missed, and no other thickness was tried."], "values": {"mean_surface_energy_J_per_m2": 1.21, "work_function_eV": [4.38, 3.08], "mean_tensile_surface_stress_averaged_over_directions_N_per_m": 0.7, "outer_atoms_move_out_from_slab_middle_A": [{"P": 0.02}, {"La": -0.45}]}, "structure": {"cell": {"a": 10.195}, "sites": [["La", "12e", 0.2896, 0, 0], ["Ni", "12d", 0.25, 0.5, 0], ["P", "2a", 0, 0, 0], ["P", "8c", 0.2151, 0.2151, 0.2151], ["P", "24g", 0.1992, 0.1992, 0.4327]], "relaxed_in": "r²SCAN", "starting_structure": "a calculated one from the Materials Project", "slab": {"atoms": 87, "thickness_A": 12.5, "surface_cell": {"a": 8.83, "b": 14.42, "gamma": 90.0}}}, "ground_state": {"method": "r²SCAN", "program": "dft", "energy_above_hull_meV_per_atom": 0, "magnetic_order": "none"}, "notes_on_the_results": {"notes": ["Another cut of this face gives 1.22 J/m², as the mean of its two sides."]}, "run_times": {"this_property": ["The learned potential PET-OMat, first guess at the structure, which DFT may not use (29 atoms): 8 s on 4 vCPUs (AMD EPYC).", "The learned potential PET-OMat, screening and relaxations of candidate slabs, 4 runs: from 50 s (at most 112 atoms, 1 face) to 3.1 min (at most 200 atoms, 5 faces) on 16 vCPUs, summing to 6.1 min.", "r²SCAN relaxation in a fixed cell, 5 runs (cell with vacuum): from 1.7 min (58 atoms, 16 k-points, 6 steps) to 11 min (87 atoms, 15 k-points, 11 steps) on 16 vCPUs (Intel Xeon), summing to 28 min.", "r²SCAN single point, 8 runs: from 1.7 min (58 atoms, 36 k-points, cell with vacuum) to 6.1 min (87 atoms, 28 k-points, cell with vacuum) on 16 vCPUs (Intel Xeon), summing to 25 min.", "Together these used 16 vCPU-hours.", "These runs were for 5 cuts of its faces together."]}}